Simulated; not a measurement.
{"formula": "PtIn2", "space_group": "Fm-3m", "property": "electron–phonon coupling and superconductivity", "method": {"name": "Harmonic phonons and their coupling to the electrons by linear response in PBEsol, with spin–orbit coupling, and then the isotropic Eliashberg equations, with an assumed μ* of 0.13, the conventional value (arXiv:cond-mat/9604124), which we take at the phonons' root mean square energy", "program": "dft", "known_error": "In our tests on 11 heavy superconductors it gave 0.4 to 3.4 times the measured transition temperatures, and typically 0.8 times."}, "notes": ["The mesh of phonons stands for a supercell 14 Å wide. The electrons' smearing of 0.4 eV, with which the phonons were calculated, can hide a weak charge-density wave. For the sums over the Fermi surface, the phonons and their coupling were interpolated onto a much denser mesh.", "A transition temperature of zero means that none was found down to 0.1 K.", "It's in PBEsol since the DFT code's linear response in r²SCAN doesn't take spin–orbit coupling."], "caution": "Some of these results are doubtful; see the notes after them.", "structure": {"cell": {"a": 6.404}, "sites": [["Pt", "4a", 0, 0, 0], ["In", "8c", 0.25, 0.25, 0.25]], "relaxed_in": "r²SCAN", "starting_structure": "a measured one from the Crystallography Open Database"}, "values": {"electron_phonon_coupling_lambda": 0.33, "lambda_by_the_element_that_moves": {"Pt": 0.13, "In": 0.2}, "three_lowest_branches_share_of_lambda_percent": 50, "most_strongly_coupled_share_of_the_zone_that_gives_half_of_lambda_percent": 41, "superconducting_temperature_K": 0.0, "superconducting_temperature_at_other_mu_star_K": {"0.10": 0.1, "0.16": 0}, "superconducting_temperature_anisotropic_K": 0.0, "sommerfeld_coefficient_with_phonon_enhancement_mJ_per_K2_per_mol_of_formula_units": 3.6, "states_of_both_spins_at_fermi_level_per_eV_per_atom": 0.39, "plasma_energy_eV": 7.5, "root_mean_square_fermi_speed_1e6_m_per_s": 1.09, "coupling_weighted_logarithmic_mean_phonon_energy_meV": 10, "coupling_weighted_root_mean_square_phonon_energy_meV": 13, "lambda_times_mean_square_phonon_energy_meV2": 53, "phonon_energy_below_which_half_of_lambda_lies_meV": 12, "highest_phonon_energy_meV": 21}, "ground_state": {"method": "r²SCAN", "program": "dft", "energy_above_hull_meV_per_atom": 0, "magnetic_order": "none"}, "notes_on_the_results": {"notes": ["The values aren't for the structure given, but for the one to which it relaxes again in PBEsol without spin–orbit coupling, where its volume is 1.5% smaller.", "With an eighth of the points on the mesh for the Fermi surface, λ comes out within 1%. The full mesh's density of states is within 3% of the converged one. The phonons' own mesh wasn't refined. The phonons were calculated directly at none of the wavevectors that would double the primitive cell, so an instability there could be missed."]}, "run_times": {"this_property": ["PBEsol single point (3 atoms, 5×5×5 k-mesh): 5 s on 4 vCPUs (AMD EPYC).", "PBEsol relaxation, 2 runs (3 atoms): 5 s (8×8×8 k-mesh, 4 steps) and 10 s (15×15×15 k-mesh, 2 steps) on 4 vCPUs (AMD EPYC).", "PBEsol+SOC DFPT electron–phonon coupling with its ground state, Boltzmann resistivity and Eliashberg equations (3 atoms, 9×9×9 k-mesh, 3×3×3 q-mesh, 26×26×26 fine k- and q-mesh): 13 min on 60 vCPUs (AMD EPYC).", "Together these used 13 vCPU-hours."]}}